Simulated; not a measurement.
{"formula": "Y5Al", "space_group": "C2/m", "property": "altermagnetism and spin splitting", "method": {"name": "r²SCAN", "program": "dft", "known_error": "Its classing of a given order agreed with a second analysis for all 137 antiferromagnets in our tests, so it is as sure as the calculated order and structure."}, "notes": ["The remaining notes are on the crystal's structure and ground state.", "r²SCAN can give a metal moments that are too large, or that the real one lacks, and can choose the wrong order."], "structure": {"cell": {"a": 12.465, "b": 3.75, "c": 8.417, "beta": 112.16}, "sites": [["Y", "2a", 0, 0, 0], ["Y", "4i", 0.3327, 0, 0.1976], ["Y", "4i", 0.3585, 0, 0.6362], ["Al", "2c", 0, 0, 0.5]], "relaxed_in": "r²SCAN", "starting_structure": "a calculated one from the Alexandria database"}, "values": {"is_altermagnet": false, "largest_spin_moment_within_a_sphere_μB": 0.3}, "ground_state": {"method": "r²SCAN", "program": "dft", "energy_above_hull_meV_per_atom": 51, "magnetic_order": "antiferromagnetic"}, "notes_on_the_results": {"notes": ["In the calculated order, spins are parallel out to 3.75 Å, and opposed in all of the Y2–Y2 pairs at 5.22 Å and in all at 6.24 Å. An element's sites are numbered as they come in the structure. The real crystal's pattern can be another.", "It isn't an altermagnet, since a translation takes one spin's atoms to the other's, which makes the two spins' bands the same at every k-point. None of the orders that were searched is one."]}}